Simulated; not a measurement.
{"formula": "MnNbO4", "space_group": "I-4m2", "property": "electric field gradients and quadrupole couplings", "method": {"name": "r²SCAN+U (U = 1.7 eV on Mn)", "program": "dft", "known_error": "In our tests on 74 crystals, none a known magnet or with a U, 83 quadrupole couplings lay typically 10% from the measured ones, but small ones can be far off, and in four salts with nearly degenerate d orbitals Fe's Mössbauer splittings were mostly 1.6 to 3 times too large."}, "notes": ["The gradients are for atoms at rest. Vzz is the tensor's principal value of largest size. A coupling is the size of eQVzz/h, for the isotope's tabulated quadrupole moment Q (Stone, IAEA, INDC(NDS)-0833, 2021). A site's number counts its element's sites in the structure's order.", "The gradients are those of the magnetic state, whose order, uneven filling of the orbitals or slight distortion can give a site a gradient or an asymmetry that the structure's symmetry forbids. Where it makes a site's atoms differ, the largest is given. An NQR line leaves out the hyperfine field of that order, which would split it.", "The remaining notes are on the crystal's structure and ground state.", "r²SCAN+U can choose the wrong magnetic order, or give one to a crystal that really has none."], "caution": "Some of these results are doubtful; see the notes after them.", "values": {"sites": {"Mn": {"Vzz_1e21_V_per_m2": -4.2, "asymmetry": 0.0, "isotope": "55Mn", "quadrupole_coupling_size_MHz": 33.5, "highest_NQR_line_MHz": 10.0}, "Nb": {"Vzz_1e21_V_per_m2": 4.32, "asymmetry": 0.0, "Vzz_axis": "along c (towards a neighbouring O)", "isotope": "93Nb", "quadrupole_coupling_size_MHz": 33.4, "highest_NQR_line_MHz": 5.57}, "O1": {"Vzz_1e21_V_per_m2": -2.02, "asymmetry": 0.88, "isotope": "17O", "quadrupole_coupling_size_MHz": 1.25, "highest_NQR_line_MHz": 0.337}, "O2": {"Vzz_1e21_V_per_m2": 5.48, "asymmetry": 0.75, "isotope": "17O", "quadrupole_coupling_size_MHz": 3.39, "highest_NQR_line_MHz": 0.935}}}, "structure": {"cell": {"a": 3.822, "c": 10.136}, "sites": [["Mn", "2a", 0, 0, 0], ["Nb", "2c", 0, 0.5, 0.25], ["O", "4e", 0, 0, 0.2155], ["O", "4f", 0, 0.5, 0.049]], "relaxed_in": "r²SCAN+U (U = 1.7 eV on Mn)", "starting_structure": "a calculated one from the Materials Project"}, "ground_state": {"method": "r²SCAN+U", "program": "dft", "energy_above_hull_meV_per_atom": 72, "magnetic_order": "ferromagnetic", "kind_of_order_is_decided_in_this_method": false}, "notes_on_the_results": {"notes": ["By Löwdin's projections, Nb's d orbitals hold 2.99 electrons, and dxy + dx²−y² − (dxz + dyz)/2 − dz² is +0.01, with z along the axis of Vzz. These counts move charge from anions to cations, so they compare only between sites with like neighbours, and to about 0.03 electron. A positive imbalance makes Vzz more positive, but uneven p orbitals, which aren't counted, often outweigh it.", "At Mn, O1 and O2, a coarser mesh of k-points may change the gradient by up to a quarter, or by 0.04 × 10²¹ V/m² where it is small.", "Where the asymmetry is near 1, Vzz's sign and axis say little.", "The remaining notes are on the crystal's structure and ground state.", "Another structure of this formula, one built by analogy in space group Cmmm, lies 52 meV per atom below the crystal.", "The magnetic order is undecided, since the lowest states are too close to rank with confidence.", "The gap depends on the order: in r²SCAN+U and on the same k-points, another state, with opposed spins and no net moment, has a gap of 0.20 eV.", "The Mn ions lie on a symmetry axis and, by a rough count from the net moment, may have their d level partly filled, and no run started from a Jahn–Teller distortion that alternates from ion to ion. So r²SCAN+U could have missed a gap that needs such a distortion, or an order of the orbitals or charges.", "The electrons with a U may settle in several states, and this is the lowest that a search found in this cell.", "The crystal comes out as a metal with its U, which suits insulators: a U favours moments, and an order of charges or orbitals that would open a gap can be missed."]}, "run_times": {"this_property": ["r²SCAN+U single point with electric field gradients, 2 runs (6 atoms, spin-polarised): 27 s (3,087 k-points) and 46 s (5,400 k-points) on 16 vCPUs (AMD EPYC).", "r²SCAN+U single point (6 atoms, 1,200 k-points, spin-polarised): 62 s on 4 vCPUs (Intel Xeon).", "Together these used 24 vCPU-minutes."]}}